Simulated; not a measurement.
{"material": "GeI₂ on BiITe", "family": "stacked monolayers of unlike semiconductors", "design": {"first": "BiITe", "second": "GeI2"}, "what": "The band offsets of one monolayer on another. The barrier for an electron is the second sheet's conduction edge less the first's, and for a hole the first's valence edge less the second's. Where a sheet's two faces are of different elements, the one named last faces the other sheet. A polar sheet's free structure may be given either way up. No sheet's stability was tested. Structures are Cartesian, in Å.", "method": "The programs are VASP 6.6.1 (our patched build r9) and our DFT code, both without spin polarisation. Each free sheet is relaxed in r²SCAN+rVV10 in VASP, within its structure type, after a rough relaxation in PBEsol. Its band edges against the vacuum are from HSE06 in VASP, plus a shift by spin–orbit coupling. Its r²SCAN edges, which are given for comparison, are also VASP's, without the coupling. For BiITe, the spin–orbit shift is the difference between HSE06's bands with and without the coupling, in our DFT code. That sheet's bands are then interpolated onto a finer k-mesh, with the help of r²SCAN's bands with the coupling, also from our DFT code. The rise in the vacuum level across BiITe is from HSE06 in VASP, plus what the coupling adds to it in our DFT code's HSE06. For GeI₂, the spin–orbit shift is from r²SCAN in VASP. A slightly strained common cell gives the spacing, the binding and the dipole that joining makes, which is added to the offsets. The stack is relaxed in r²SCAN+rVV10 in VASP, with no dipole correction. Its binding and dipole are from single points in r²SCAN+rVV10 in our DFT code, with a dipole correction and without spin–orbit coupling. The common cell stands for a twisted or incommensurate stack, on which the spacing and binding depend. The sheets' mixing of states and screening of each other are left out, as are excitons, and an alloy is one ordered cell. The check against measurements used only VASP, with spin–orbit shifts from r²SCAN, so the steps in our DFT code are untested against measurement.", "check_against_measurements": {"summary": "No barrier for electrons was scored against a measurement in this family. Five between dichalcogenides of Mo, W or Pt were missed by 0.07 eV on average (Baranowski 2017, Li 2021, Catanzaro 2023, Zhao 2024, Zhang 2025). The one that was found for another sheet, from MoS₂ into BN, is converted from two measurements for holes that disagree (Xing 2020, Huberich 2026), and the calculation is 1.3 eV under their mean. The barrier for holes failed its check, mostly through doubtful measurements that it missed by up to 2.8 eV, as from WSe₂ into SnS₂ (Zribi 2019). It was 0.4 to 0.5 eV too small into BN from three dichalcogenides (Ulstrup 2019, Sushko 2020, Magorrian 2022), and 0.4 too large from MoSe₂ into PbI₂ (Xiao 2020). From WS₂ into GaS it is 0.97 eV, against 0.58 for stoichiometric GaS and 0.92 for a sulphur-poor film (Lu 2021). The least change below is a guess from those misses. No binding energy was checked.", "properties": {"barrier for electrons": {"bar": "unchecked", "least_change_taken_as_resolved": "0.6 eV"}}, "failed": {"barrier for holes": "an error in a change of 1.12 eV, against a bar of 0.35 and 1.07 for predicting no change, mostly through three doubtful measurements among nine"}}, "caution": "Some of these results are doubtful; see the notes after them.", "first": {"name": "BiITe", "formula": "BiTeI", "structure_type": "octahedra, like CdI₂", "edges_against_the_facing_vacuum_eV": {"r2SCAN": {"valence": -5.803, "conduction": -3.918}, "HSE06": {"valence": -5.993, "conduction": -3.869}, "HSE06_with_spin_orbit_shift": {"valence": -5.725, "conduction": -4.751}}, "edges_in_this_cell's_zone": ["0.24 Å⁻¹ from Γ", "0.07 Å⁻¹ from Γ"], "gap_eV": 0.974, "least_direct_gap_eV": 1.144, "vacuum_rise_from_far_to_facing_side_eV": -0.572, "before_relaxing": {"symbols": ["I", "Bi", "Te"], "cell": [[4.3043, 0.0, 0.0], [-2.15215, 3.727633, 0.0], [0.0, 0.0, 17.378938]], "positions": [[0.0, 2.485089, 7.0], [0.0, 0.0, 8.698362], [2.15215, 1.242544, 10.378938]]}, "relaxed": {"symbols": ["I", "Bi", "Te"], "cell": [[4.355657, 0.0, 0.0], [-2.177829, 3.77211, 0.0], [0.0, 0.0, 17.788384]], "positions": [[-0.0, 2.51474, 7.0], [-0.0, 0.0, 9.077752], [2.177829, 1.25737, 10.788384]]}}, "second": {"name": "GeI2", "formula": "GeI2", "structure_type": "octahedra, like CdI₂", "edges_against_the_facing_vacuum_eV": {"r2SCAN": {"valence": -6.037, "conduction": -3.591}, "HSE06": {"valence": -6.323, "conduction": -3.517}, "HSE06_with_spin_orbit_shift": {"valence": -6.225, "conduction": -3.56}}, "edges_in_this_cell's_zone": ["0.31 Å⁻¹ from Γ", "Γ"], "gap_eV": 2.665, "least_direct_gap_eV": 3.06, "vacuum_rise_from_far_to_facing_side_eV": -0.0, "before_relaxing": {"symbols": ["I", "Ge", "I"], "cell": [[3.7037, 0.0, 0.0], [-1.85185, 3.207498, 0.0], [0.0, 0.0, 16.922763]], "positions": [[-0.0, 2.138332, 7.0], [0.0, 0.0, 8.461381], [1.85185, 1.069166, 9.922763]]}, "relaxed": {"symbols": ["I", "Ge", "I"], "cell": [[4.22701, 0.0, 0.0], [-2.113505, 3.660698, 0.0], [0.0, 0.0, 17.496438]], "positions": [[-0.0, 2.440465, 7.0], [-0.0, 0.0, 8.748219], [2.113505, 1.220233, 10.496438]]}}, "alignment": "type I, with both carriers lowest in BiITe", "barriers_from_first_into_second_eV": {"electron": 1.138, "hole": 0.553}, "stack": {"principal_strains": [[-0.0147, -0.0147], [0.0153, 0.0153]], "spacing_A": 3.723, "rigid_binding_meV_per_A2": 10.61, "rise_of_second_sheet_by_the_dipole_eV": -0.053, "before_relaxing": {"symbols": ["I", "Bi", "Te", "I", "Bi", "Te", "I", "Bi", "Te", "I", "Bi", "Te", "I", "Bi", "Te", "I", "Bi", "Te", "I", "Bi", "Te", "I", "Ge", "I", "I", "Ge", "I", "I", "Ge", "I", "I", "Ge", "I", "I", "Ge", "I", "I", "Ge", "I", "I", "Ge", "I"], "cell": [[11.355077, 0.0, 0.0], [-5.677538, 9.833785, 0.0], [0.0, 0.0, 24.911822]], "positions": [[4.866462, 0.936551, 7.0], [7.299692, 1.404826, 9.077752], [5.677539, 3.277929, 10.788384], [4.055385, 5.151031, 7.0], [6.488616, 5.619306, 9.077752], [4.866462, 7.492408, 10.788384], [0.811077, 2.341378, 7.0], [3.244308, 2.809653, 9.077752], [1.622154, 4.682755, 10.788384], [3.244308, 9.36551, 7.0], [0.0, 0.0, 9.077752], [9.732923, 1.873103, 10.788384], [0.0, 6.555857, 7.0], [2.433231, 7.024132, 9.077752], [0.811077, 8.897235, 10.788384], [8.11077, 3.746204, 7.0], [-0.811077, 4.214479, 9.077752], [-2.43323, 6.087582, 10.788384], [-4.055384, 7.960683, 7.0], [-1.622153, 8.428959, 9.077752], [2.433231, 0.468276, 10.788384], [6.798616, 1.106551, 17.911822], [8.42077, 2.979653, 16.163603], [5.987539, 3.447928, 14.415384], [3.554308, 3.916204, 17.911822], [5.176462, 5.789306, 16.163603], [2.743231, 6.257581, 14.415384], [-2.934307, 9.53551, 17.911822], [4.365385, 1.574826, 16.163603], [1.932154, 2.043102, 14.415384], [0.310001, 6.725857, 17.911822], [1.932155, 8.598959, 16.163603], [-0.501076, 9.067234, 14.415384], [-0.501077, 2.511378, 17.911822], [1.121077, 4.384479, 16.163603], [-1.312154, 4.852754, 14.415384], [4.365385, 8.130683, 17.911822], [0.31, 0.17, 16.163603], [9.231846, 0.638275, 14.415384], [7.609693, 5.32103, 17.911822], [-2.12323, 7.194132, 16.163603], [6.798616, 7.662407, 14.415384]]}, "relaxed": {"symbols": ["I", "Bi", "Te", "I", "Bi", "Te", "I", "Bi", "Te", "I", "Bi", "Te", "I", "Bi", "Te", "I", "Bi", "Te", "I", "Bi", "Te", "I", "Ge", "I", "I", "Ge", "I", "I", "Ge", "I", "I", "Ge", "I", "I", "Ge", "I", "I", "Ge", "I", "I", "Ge", "I"], "cell": [[11.355077, 0.0, 0.0], [-5.677538, 9.833785, 0.0], [0.0, 0.0, 25.026167]], "positions": [[4.868194, 0.936709, 7.002481], [7.302752, 1.402345, 9.107934], [5.671334, 3.27449, 10.830609], [4.055332, 5.147795, 7.001661], [6.488676, 5.624326, 9.1124], [4.860228, 7.493024, 10.869608], [0.807398, 2.34043, 7.002257], [3.23936, 2.808713, 9.112016], [1.618396, 4.679141, 10.86951], [3.246375, 9.364221, 7.002858], [0.000895, -0.00086, 9.119244], [9.738119, 1.885654, 10.857496], [0.000992, 6.557261, 7.0], [2.434117, 7.02368, 9.118012], [0.823158, 8.895056, 10.856605], [8.109103, 3.748218, 7.002076], [-0.809318, 4.215283, 9.117155], [-2.437988, 6.092588, 10.86478], [-4.054572, 7.962501, 7.004176], [-1.62376, 8.427861, 9.116723], [2.437443, 0.459343, 10.865572], [6.797355, 1.106842, 18.025675], [8.419811, 2.978973, 16.309076], [5.99647, 3.452544, 14.618883], [3.556827, 3.918107, 18.025871], [5.174952, 5.790509, 16.307487], [2.745186, 6.263249, 14.569688], [-2.935391, 9.53537, 18.023877], [4.365759, 1.571588, 16.310582], [1.928069, 2.055031, 14.575408], [0.308518, 6.726179, 18.026167], [1.938179, 8.599651, 16.302852], [-0.516662, 9.069556, 14.585138], [-0.498719, 2.509469, 18.025468], [1.118643, 4.382864, 16.301886], [-1.303492, 4.843655, 14.574735], [4.364786, 8.133224, 18.024466], [0.305748, 0.168155, 16.305221], [9.224158, 0.622214, 14.583786], [7.609746, 5.318321, 18.025039], [-2.122321, 7.199026, 16.30381], [6.806928, 7.663396, 14.568185]]}}, "notes_on_the_results": {"warnings": ["One barrier is too near zero for this method to settle the type of alignment."]}, "run_times": ["HSE06 bands of a free sheet in our DFT code, on 12×12 k-points (3 atoms): 35 s on 16 vCPUs (Intel Xeon).", "HSE06 bands of a free sheet with spin–orbit coupling in our DFT code, on 12×12 k-points (3 atoms): 598 s on 16 vCPUs (Intel Xeon).", "r²SCAN bands of a free sheet with spin–orbit coupling in our DFT code, on 24×24 k-points (3 atoms): 79 s on 16 vCPUs (Intel Xeon).", "single point in r²SCAN+rVV10, in our DFT code, 3 runs (21 to 42 atoms): 27 to 47 s each on 8 vCPUs (AMD EPYC, Intel Xeon)."]}